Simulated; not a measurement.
{"formula": "CuFeO2", "space_group": "R-3m", "property": "band gap", "method": {"name": "HSE06, without phonons or spin–orbit coupling", "program": "dft", "known_error": "In our tests on 44 magnetic insulators of 3d metals, HSE06 missed the measured gap, mostly an edge of absorption, by 0.7 eV on average, and was usually too wide."}, "notes": ["Whether the gap is direct is judged in the zone of the magnetic cell, which is 4 times as large as the crystal's primitive cell and folds its bands.", "The remaining notes are on the crystal's structure and ground state.", "r²SCAN binds monovalent Cu in oxides too weakly against divalent Cu and the metal, by about 0.1 eV for each Cu atom in our test against measurement. So it makes Cu₂O unstable against CuO and Cu, though the real one is stable.", "r²SCAN+U can choose the wrong magnetic order, or give one to a crystal that really has none."], "caution": "The crystal's structure or ground state is in some doubt; see the notes after the results.", "structure": {"cell": {"a": 3.04, "c": 17.134}, "sites": [["Cu", "3a", 0, 0, 0], ["Fe", "3b", 0, 0, 0.5], ["O", "6c", 0, 0, 0.1066]], "relaxed_in": "r²SCAN+U (U = 2.5 eV on Fe)", "starting_structure": "a guess, made by putting other elements into another crystal's structure, and relaxing or resizing it with learned potentials"}, "values": {"band_gap_eV": 1.69, "gap_type": "indirect", "least_direct_gap_eV": 1.88, "sizes_of_the_largest_moments_within_atomic_spheres_μB": {"Fe": 4.05, "O": 0.26}}, "measured": ["The measured optical gap is 1.47 eV, at an unstated temperature, taken here to be of the form with space group R-3m (quoted by Jin and Chumanov, RSC Advances, 2016).", "A measured optical gap includes the effect of vibrations, which usually narrow it, by as much as 1 eV in the widest gaps. The exciton's binding lowers it too, and only some calculations include that. It can lie above a calculated one where the gap is indirect or forbidden, or where it is read from a Tauc plot, which depends on the kind of transition that is assumed.", "Measured: band gap 1.5 eV (p-type).", "Measured: band gap 1.15 eV (optical).", "Measured: band gap 1.5 eV (delafossite, indirect, approximate).", "Measured: ordered moment 4.4 μB (for Fe, by neutron diffraction).", "Measured: ordered moment 4.4 μB (delafosite, for Fe)."], "ground_state": {"method": "r²SCAN+U", "program": "dft", "energy_above_hull_meV_per_atom": 12, "band_gap_eV": 0.93, "magnetic_order": "antiferromagnetic"}, "notes_on_the_results": {"notes": ["The remaining notes are on the crystal's structure and ground state.", "The crystal's relaxation began in space group C2/m with 4 atoms in the primitive cell, and ended within 0.03 Å of the higher symmetry of space group R-3m.", "In its magnetic order, a distortion strains the crystal by up to 0.2%, which is averaged out in the structure that is given."]}, "run_times": {"this_property": ["HSE06 single point with band energies (16 atoms, 48 k-points, bands at 7 k-points, spin-polarised): 1.7 min on 16 vCPUs (Intel Xeon)."]}}